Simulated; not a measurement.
{"formula": "CePdAl3", "space_group": "I4mm", "property": "plasma frequency and Fermi velocity", "method": {"name": "r²SCAN", "program": "The DFT code and BoltzTraP2 26.3.1", "known_error": "In our tests on 28 metals, its plasma frequencies missed the measured ones by 13% in the median and were mostly too high, most of all in the magnets Fe and FeSn, at 1.7 and 2.6 times the measured."}, "notes": ["BoltzTraP2 interpolated the bands from 2333 irreducible k-points. The sums over the Fermi surface are at 300 K, without spin–orbit coupling, averaged over magnetic domains. The plasma frequency is Drude's, unscreened. All electrons are taken to have one mean free path λ, which isn't calculated. Correlations that make electrons heavier are left out.", "These are the figures of the magnetic order that is given, and can change much with that order.", "Where Ce's 4f states lie at the Fermi level, their correlation can make the real velocity and plasma frequency far lower.", "The remaining notes are on the crystal's structure and ground state.", "r²SCAN leaves the 4f electron of trivalent Ce at the Fermi level, which can make an insulator a metal. A partly filled 4f shell has several states in r²SCAN, and a calculation can end in one that is up to 0.1 eV per atom above the lowest.", "r²SCAN can give a metal moments that are too large, or that the real one lacks, and can choose the wrong order."], "caution": "The crystal's structure or ground state is in some doubt; see the notes after the results.", "structure": {"cell": {"a": 4.311, "c": 10.708}, "sites": [["Ce", "2a", 0, 0, 0], ["Pd", "2a", 0, 0, 0.3574], ["Al", "2a", 0, 0, 0.5865], ["Al", "4b", 0, 0.5, 0.2415]], "relaxed_in": "r²SCAN", "starting_structure": "a calculated one from the Open Quantum Materials Database"}, "values": {"plasma_frequency_eV": 3.17, "rms_fermi_velocity_1e5_m_per_s": 3.25, "resistivity_times_mean_free_path_1e-16_ohm_m2": 17.6, "lowest_plasma_frequency_eV": 2.76, "highest_plasma_frequency_eV": 3.36, "resistivity_times_mean_free_path_along_best_axis_1e-16_ohm_m2": 16.6, "resistivity_times_mean_free_path_along_worst_axis_1e-16_ohm_m2": 19.9}, "ground_state": {"method": "r²SCAN", "program": "dft", "energy_above_hull_meV_per_atom": 0, "magnetic_order": "antiferromagnetic", "kind_of_order_is_decided_in_this_method": false}, "notes_on_the_results": {"notes": ["The plasma frequency is 3.36 eV in the ab plane and 2.76 along c, with a root mean square of 3.17. On their own k-mesh, these sums have 0.73 states per eV and atom at the Fermi level.", "The resistivity times λ is 16.6 × 10⁻¹⁶ Ω m² in the ab plane and 19.9 along c, with a harmonic mean of 17.6.", "The remaining notes are on the crystal's structure and ground state.", "The magnetic order is undecided, since the lowest states are too close to rank with confidence."]}, "run_times": {"this_property": ["r²SCAN single point with band energies, 9 runs (10 atoms, 480 k-points, spin-polarised): from 98 s to 4.0 min (both of those: bands at 320 k-points) on 16 vCPUs, summing to 22 min.", "BoltzTraP2, band interpolation and Boltzmann transport, 4 runs (10 atoms, 14 bands): from 4 s (128 irreducible k-points) to 32 s (2,333 irreducible k-points) on 4 vCPUs (AMD EPYC), summing to 48 s.", "Together these used 5.8 vCPU-hours."]}}